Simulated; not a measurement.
{"series": "Ions by the loss of OH from Ga(OH)X2, in the gas", "what_changes": "the ligand X", "about": "These values are gathered from the members' own records, and the series may have further members that aren't given here. A pair of members is compared in the methods that have both. The methods disagree on it if two put it in opposite orders, each by more than any stated margin, and it's otherwise too close to tell if one is within that margin. Signs are counted likewise. A percentage is null where the mean size is within the margin. Agreement between methods doesn't show that they're right.", "quantities": [{"quantity": "the threshold at 0 K of dissociative attachment, with the electron on what is lost, in eV", "methods_and_checks": ["A threshold is the least energy that an electron has to bring for the parts at rest, with no barrier or resonance calculated, and a negative one means that the step gives out energy. Single points in PySCF, in a triple-zeta basis with diffuse functions (quadruple zeta for CCSD(T)), on ωB97X-D3(BJ) structures, with a shared spin–orbit shift and, unless the value is vertical, zero-point energy. A member may never have been made. Each ion has the lowest form that any start reached. Other isomers weren't searched for, and may lie lower. Thresholds of attachment aren't checked against measurements."], "members": [{"member": "e⁻ + GaH2(OH) → GaH2 + OH⁻ (X = H)", "ωB97M-V": 2.85, "PBE0-D3(BJ)": 2.86, "r²SCAN-D4": 2.86, "B2GP-PLYP-D3(BJ)": 2.89, "CCSD(T)": 2.89}, {"member": "e⁻ + GaMe2(OH) → GaMe2 + OH⁻ (X = Me)", "ωB97M-V": 2.94, "PBE0-D3(BJ)": 2.93, "r²SCAN-D4": 2.92, "B2GP-PLYP-D3(BJ)": 2.95, "CCSD(T)": 2.99}, {"member": "e⁻ + GaF2(OH) → GaF2 + OH⁻ (X = F)", "ωB97M-V": 2.47, "PBE0-D3(BJ)": 2.48, "r²SCAN-D4": 2.45, "B2GP-PLYP-D3(BJ)": 2.51, "CCSD(T)": 2.58}, {"member": "e⁻ + GaCl2(OH) → GaCl2 + OH⁻ (X = Cl)", "ωB97M-V": 2.48, "PBE0-D3(BJ)": 2.48, "r²SCAN-D4": 2.46, "B2GP-PLYP-D3(BJ)": 2.5, "CCSD(T)": 2.57}, {"member": "e⁻ + Ga(OH)(Me-amd)2 → Ga(Me-amd)2 + OH⁻ (X = Me-amd, N,N'-dimethylacetamidinato)", "ωB97M-V": 2.9, "PBE0-D3(BJ)": 2.87, "r²SCAN-D4": 2.81, "B2GP-PLYP-D3(BJ)": 2.9}], "agreement": {"margin": 0.05, "all methods": {"on_each_member's_sign": {"agree": 5, "disagree": 0}, "on_each_pair's_order": {"agree": 7, "disagree": 0, "too_close_to_tell": 3}}, "PBE0-D3(BJ) against ωB97M-V": {"on_each_member's_sign": {"agree": 5, "disagree": 0}, "on_each_pair's_order": {"agree": 7, "disagree": 0, "too_close_to_tell": 3}, "mean_difference": -0.004, "mean_absolute_difference_as_percent_of_the_mean_size": 0.4, "mean_absolute_difference_in_changes_between_members_as_percent_of_their_mean_size": 7.4}, "r²SCAN-D4 against ωB97M-V": {"on_each_member's_sign": {"agree": 5, "disagree": 0}, "on_each_pair's_order": {"agree": 7, "disagree": 0, "too_close_to_tell": 3}, "mean_difference": -0.028, "mean_absolute_difference_as_percent_of_the_mean_size": 1.2, "mean_absolute_difference_in_changes_between_members_as_percent_of_their_mean_size": 14.7}, "B2GP-PLYP-D3(BJ) against ωB97M-V": {"on_each_member's_sign": {"agree": 5, "disagree": 0}, "on_each_pair's_order": {"agree": 7, "disagree": 0, "too_close_to_tell": 3}, "mean_difference": 0.022, "mean_absolute_difference_as_percent_of_the_mean_size": 0.8, "mean_absolute_difference_in_changes_between_members_as_percent_of_their_mean_size": 8.1}, "CCSD(T) against ωB97M-V": {"on_each_member's_sign": {"agree": 4, "disagree": 0}, "on_each_pair's_order": {"agree": 5, "disagree": 0, "too_close_to_tell": 1}, "mean_difference": 0.0725, "mean_absolute_difference_as_percent_of_the_mean_size": 2.7, "mean_absolute_difference_in_changes_between_members_as_percent_of_their_mean_size": 14.0}}}, {"quantity": "the threshold at 0 K of dissociative ionisation, in eV", "methods_and_checks": ["A threshold is the least energy that an electron has to bring for the parts at rest, with no barrier or resonance calculated, and a negative one means that the step gives out energy. Single points in PySCF, in a triple-zeta basis with diffuse functions (quadruple zeta for CCSD(T)), on ωB97X-D3(BJ) structures, with a shared spin–orbit shift and, unless the value is vertical, zero-point energy. A member may never have been made. Each ion has the lowest form that any start reached. Other isomers weren't searched for, and may lie lower. The check that follows covers only the members that are marked as within it. On 16 measured thresholds of dissociative ionisation (of halomethanes, three hydrides and three carbonyls), ωB97M-V is off by a mean of 0.25 eV (2.1%), which passes the limit of 3% that was set beforehand, as do its trends."], "members": [{"member": "e⁻ + GaH2(OH) → GaH2⁺ + OH + 2 e⁻ (X = H)", "ωB97M-V": 11.52, "PBE0-D3(BJ)": 11.48, "r²SCAN-D4": 11.63, "B2GP-PLYP-D3(BJ)": 11.57, "CCSD(T)": 11.67}, {"member": "e⁻ + GaMe2(OH) → GaMe2⁺ + OH + 2 e⁻ (X = Me)", "ωB97M-V": 10.53, "PBE0-D3(BJ)": 10.42, "r²SCAN-D4": 10.54, "B2GP-PLYP-D3(BJ)": 10.56, "CCSD(T)": 10.72}, {"member": "e⁻ + GaF2(OH) → GaF2⁺ + OH + 2 e⁻ (X = F)", "ωB97M-V": 13.43, "PBE0-D3(BJ)": 13.36, "r²SCAN-D4": 13.45, "B2GP-PLYP-D3(BJ)": 13.48, "CCSD(T)": 13.59}, {"member": "e⁻ + GaCl2(OH) → GaCl2⁺ + OH + 2 e⁻ (X = Cl)", "ωB97M-V": 12.31, "PBE0-D3(BJ)": 12.24, "r²SCAN-D4": 12.35, "B2GP-PLYP-D3(BJ)": 12.35, "CCSD(T)": 12.47}, {"member": "e⁻ + Ga(OH)(Me-amd)2 → Ga(Me-amd)2⁺ + OH + 2 e⁻ (X = Me-amd, N,N'-dimethylacetamidinato)", "ωB97M-V": 8.73, "PBE0-D3(BJ)": 8.6, "r²SCAN-D4": 8.73, "B2GP-PLYP-D3(BJ)": 8.73}], "agreement": {"margin": 0.05, "all methods": {"on_each_member's_sign": {"agree": 5, "disagree": 0}, "on_each_pair's_order": {"agree": 10, "disagree": 0}}, "PBE0-D3(BJ) against ωB97M-V": {"on_each_member's_sign": {"agree": 5, "disagree": 0}, "on_each_pair's_order": {"agree": 10, "disagree": 0}, "mean_difference": -0.084, "mean_absolute_difference_as_percent_of_the_mean_size": 0.7, "mean_absolute_difference_in_changes_between_members_as_percent_of_their_mean_size": 2.0}, "r²SCAN-D4 against ωB97M-V": {"on_each_member's_sign": {"agree": 5, "disagree": 0}, "on_each_pair's_order": {"agree": 10, "disagree": 0}, "mean_difference": 0.036, "mean_absolute_difference_as_percent_of_the_mean_size": 0.3, "mean_absolute_difference_in_changes_between_members_as_percent_of_their_mean_size": 2.2}, "B2GP-PLYP-D3(BJ) against ωB97M-V": {"on_each_member's_sign": {"agree": 5, "disagree": 0}, "on_each_pair's_order": {"agree": 10, "disagree": 0}, "mean_difference": 0.034, "mean_absolute_difference_as_percent_of_the_mean_size": 0.3, "mean_absolute_difference_in_changes_between_members_as_percent_of_their_mean_size": 1.1}, "CCSD(T) against ωB97M-V": {"on_each_member's_sign": {"agree": 4, "disagree": 0}, "on_each_pair's_order": {"agree": 6, "disagree": 0}, "mean_difference": 0.165, "mean_absolute_difference_as_percent_of_the_mean_size": 1.4, "mean_absolute_difference_in_changes_between_members_as_percent_of_their_mean_size": 1.3}}}, {"quantity": "the threshold at 0 K of dissociative attachment, with the electron on what remains, in eV", "methods_and_checks": ["A threshold is the least energy that an electron has to bring for the parts at rest, with no barrier or resonance calculated, and a negative one means that the step gives out energy. Single points in PySCF, in a triple-zeta basis with diffuse functions (quadruple zeta for CCSD(T)), on ωB97X-D3(BJ) structures, with a shared spin–orbit shift and, unless the value is vertical, zero-point energy. A member may never have been made. Each ion has the lowest form that any start reached. Other isomers weren't searched for, and may lie lower. Thresholds of attachment aren't checked against measurements."], "members": [{"member": "e⁻ + GaH2(OH) → GaH2⁻ + OH (X = H)", "ωB97M-V": 3.38, "PBE0-D3(BJ)": 3.32, "r²SCAN-D4": 3.37, "B2GP-PLYP-D3(BJ)": 3.55, "CCSD(T)": 3.48}, {"member": "e⁻ + GaMe2(OH) → GaMe2⁻ + OH (X = Me)", "ωB97M-V": 3.67, "PBE0-D3(BJ)": 3.63, "r²SCAN-D4": 3.65, "B2GP-PLYP-D3(BJ)": 3.75, "CCSD(T)": 3.71}, {"member": "e⁻ + GaF2(OH) → GaF2⁻ + OH (X = F)", "ωB97M-V": 1.24, "PBE0-D3(BJ)": 1.27, "r²SCAN-D4": 1.3, "B2GP-PLYP-D3(BJ)": 1.41, "CCSD(T)": 1.45}, {"member": "e⁻ + GaCl2(OH) → GaCl2⁻ + OH (X = Cl)", "ωB97M-V": 1.07, "PBE0-D3(BJ)": 1.08, "r²SCAN-D4": 1.14, "B2GP-PLYP-D3(BJ)": 1.21, "CCSD(T)": 1.25}, {"member": "e⁻ + Ga(OH)(Me-amd)2 → Ga(Me-amd)2⁻ (rearranged) + OH (X = Me-amd, N,N'-dimethylacetamidinato)", "note": "Ga(Me-amd)2⁻ has 1 stretched or broken Ga–N bond (4.26 Å). So this value isn't comparable with an intact ion's.", "ωB97M-V": 3.24, "PBE0-D3(BJ)": 3.27, "r²SCAN-D4": 3.21, "B2GP-PLYP-D3(BJ)": 3.4}], "agreement": {"margin": 0.05, "all methods": {"on_each_member's_sign": {"agree": 5, "disagree": 0}, "on_each_pair's_order": {"agree": 9, "disagree": 0, "too_close_to_tell": 1}}, "PBE0-D3(BJ) against ωB97M-V": {"on_each_member's_sign": {"agree": 5, "disagree": 0}, "on_each_pair's_order": {"agree": 9, "disagree": 0, "too_close_to_tell": 1}, "mean_difference": -0.006, "mean_absolute_difference_as_percent_of_the_mean_size": 1.3, "mean_absolute_difference_in_changes_between_members_as_percent_of_their_mean_size": 3.4}, "r²SCAN-D4 against ωB97M-V": {"on_each_member's_sign": {"agree": 5, "disagree": 0}, "on_each_pair's_order": {"agree": 10, "disagree": 0}, "mean_difference": 0.014, "mean_absolute_difference_as_percent_of_the_mean_size": 1.5, "mean_absolute_difference_in_changes_between_members_as_percent_of_their_mean_size": 3.8}, "B2GP-PLYP-D3(BJ) against ωB97M-V": {"on_each_member's_sign": {"agree": 5, "disagree": 0}, "on_each_pair's_order": {"agree": 10, "disagree": 0}, "mean_difference": 0.144, "mean_absolute_difference_as_percent_of_the_mean_size": 5.7, "mean_absolute_difference_in_changes_between_members_as_percent_of_their_mean_size": 2.9}, "CCSD(T) against ωB97M-V": {"on_each_member's_sign": {"agree": 4, "disagree": 0}, "on_each_pair's_order": {"agree": 6, "disagree": 0}, "mean_difference": 0.133, "mean_absolute_difference_as_percent_of_the_mean_size": 5.7, "mean_absolute_difference_in_changes_between_members_as_percent_of_their_mean_size": 5.9}}}]}